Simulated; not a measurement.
{"formula": "C18H15AgN4O4", "space_group": "P-1", "property": "spin–orbit splittings at the band edges", "method": {"name": "r²SCAN with spin–orbit coupling", "program": "dft", "known_error": "In our tests on 11 semiconductors with no atom heavier than tellurium, r²SCAN's split-off energies were typically 5% under the measured ones (in Carrier and Wei, arXiv:cond-mat/0403409), while its gaps are usually too narrow, and its spin splittings have had only one test against measurement (Sakano et al., arXiv:1205.3005)."}, "notes": ["The bands, and so the gap, were made self-consistent with spin–orbit coupling, with no atom moved.", "The crystal has an inversion, which with time reversal keeps every level twofold, so no band's spins are split.", "Coordinates of k are in the reciprocal axes of the conventional cell.", "The remaining notes are on the crystal's structure and ground state.", "r²SCAN+rVV10 puts Cu's and Ag's filled d levels too high, so such a compound's gap is typically 0.6 to 1.1 eV too narrow, and can close."], "values": {"r²SCAN_gap_without_the_coupling_eV": 3.27, "r²SCAN_gap_with_the_coupling_eV": 3.25, "valence_top_at": "zone-boundary point k = (0.5, −0.5, 0)", "conduction_bottom_at": "near k = (0.29, 0.04, −0.25)", "valence_spin_splitting_meV": 0, "valence_spin_splitting_coefficient_α_eV_Å": 0, "conduction_spin_splitting_meV": 0, "conduction_spin_splitting_coefficient_α_eV_Å": 0}, "structure": {"cell": {"a": 6.231, "b": 7.929, "c": 8.478, "alpha": 75.49, "beta": 82.1, "gamma": 90.38}, "sites": [["Ag", "1a", 0, 0, 0], ["C", "2i", 0.1584, 0.2018, 0.272], ["C", "2i", 0.2019, 0.2992, 0.1093], ["C", "2i", 0.2282, 0.4146, 0.6608], ["C", "2i", 0.3114, 0.7256, 0.1601], ["C", "2i", 0.3057, 0.0826, 0.3422], ["C", "2i", 0.3992, 0.2745, 0.0209], ["C", "2i", 0.4068, 0.4802, 0.7401], ["C", "2i", 0.4514, 0.843, 0.9084], ["C", "2i", 0.4975, 0.9418, 0.7461], ["O", "2i", 0.156, 0.5406, 0.5551], ["O", "2i", 0.1654, 0.261, 0.6978], ["N", "2i", 0.2712, 0.8386, 0.0252], ["N", "2i", 0.4938, 0.3469, 0.8609], ["H", "1g", 0, 0.5, 0.5], ["H", "2i", 0.0082, 0.219, 0.3462], ["H", "2i", 0.0863, 0.3886, 0.0542], ["H", "2i", 0.2048, 0.6939, 0.2759], ["H", "2i", 0.2626, 0.007, 0.4683], ["H", "2i", 0.342, 0.582, 0.7972], ["H", "2i", 0.3849, 0.0368, 0.695], ["H", "2i", 0.4607, 0.4576, 0.3552]], "relaxed_in": "r²SCAN+rVV10", "starting_structure": "a measured one from the Crystallography Open Database"}, "ground_state": {"method": "r²SCAN+rVV10", "program": "dft", "energy_above_hull_meV_per_atom": 202, "magnetic_order": "none"}, "notes_on_the_results": {"notes": ["Without the coupling, neither edge is a threefold level that lies clear of the other bands, so no split-off energy is given.", "The remaining notes are on the crystal's structure and ground state.", "Its volume ends 6% smaller than in the measured structure from which it began. The calculation leaves out thermal and zero-point expansion."]}, "run_times": {"this_property": ["r²SCAN single point, 2 runs (42 atoms): 7 s (24 k-points) and 15 s (96 k-points) on 16 vCPUs (AMD EPYC).", "r²SCAN single point with band energies, 3 runs (42 atoms, 24 k-points): from 8 s (bands at 30 k-points) to 19 s (bands at 106 k-points) on 16 vCPUs (AMD EPYC), summing to 41 s.", "r²SCAN+SOC single point with band energies (42 atoms, 24 k-points, with a search for the band edges over many further k-points): 24 s on 16 vCPUs (AMD EPYC).", "Together these used 23 vCPU-minutes."]}}